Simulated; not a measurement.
{"formula": "Ca2AuZn3Ge4", "space_group": "P-4m2", "property": "optical response and colour of a metal", "method": {"name": "r²SCAN", "program": "dft", "known_error": "In our tests on 21 metals, its reflectance near 633 nm missed the measured one by 4 percentage points in the median, but by 19 to 28 in copper, TiN and AuAl₂, and in an earlier test by 38 in VN."}, "notes": ["The spectrum is that of independent particles, without local fields or spin–orbit coupling. The free electrons' damping isn't calculated, but taken as 0.1 eV. The transitions between bands are smeared by 0.1 eV, and their lifetimes, which would smooth peaks and dips, are left out.", "A reflectance is a flat surface's at normal incidence, and the colour is that of its mirror reflection in daylight. They and ε are means over polarisations. The film is free-standing and has that mean ε, and the sunlight is AM1.5G. The sphere is far smaller than the wavelength, and a value for a range is a mean over photon energy. The dip is the lowest clear local minimum from 390 to 750 nm, and its place is only rough.", "The lowest plasmon is taken as the first energy at which ε₁ rises through zero with an ε₂ under 2, or under 5 if that zero is sharp. The strongest peak of energy loss can lie far higher. Over 8 eV ε₁ often grazes zero, so the plasmon can be many eV wide, and another zero could have counted. Its energy hasn't been tested against measurement."], "values": {"unscreened_plasma_energy_of_free_electrons_eV": 4.54, "least_unscreened_plasma_energy_over_polarisations_eV": 2.58, "polarisation_of_plasmon_and_onset": "across c", "lowest_plasmon_eV": 14.19, "interband_onset_eV": null, "reflectance_percent": {"450 nm": 54, "550 nm": 48, "633 nm": 52, "650 nm": 52}, "permittivity_at_633_nm": {"ε1": 2.0, "ε2": 20}, "dip_in_reflectance": {"wavelength_nm": 560, "reflectance_percent": 48}, "interband_ε2": {"0.5 eV": 76, "0.75 eV": 37, "1 eV": 24, "1.25 eV": 18, "1.5 eV": 15, "2 eV": 19, "3 eV": 18, "5 eV": 7.0}, "colour_CIELAB": {"L*": 75, "a*": 3, "b*": -4, "C*": 5}, "sunlight_absorbed_by_an_opaque_piece_percent": 40, "daylight_through_a_10_nm_film_percent": 24, "width_of_hyperbolic_range_eV": 0.27, "absorption_of_a_small_sphere_in_water_um2_per_um3": {"400 to 700 nm": 14, "700 to 1350 nm": 5.0}, "mean_interband_ε2_from_800_to_2500_nm": 29}, "structure": {"cell": {"a": 4.253, "c": 10.731}, "sites": [["Ca", "2g", 0, 0.5, 0.2438], ["Au", "1a", 0, 0, 0], ["Zn", "1b", 0.5, 0.5, 0], ["Zn", "2g", 0, 0.5, 0.6353], ["Ge", "1c", 0.5, 0.5, 0.5], ["Ge", "1d", 0, 0, 0.5], ["Ge", "2g", 0, 0.5, 0.8602]], "relaxed_in": "r²SCAN", "starting_structure": "a calculated one from the Alexandria database"}, "ground_state": {"method": "r²SCAN", "program": "dft", "energy_above_hull_meV_per_atom": 57, "magnetic_order": "none"}, "notes_on_the_results": {"notes": ["The free electrons' plasma energy is 4.54 eV (5.2 across c and 2.6 along c). The plasmon is given for light polarised across c, where the crystal conducts best. That polarisation's ε₁ first rises through zero at 2.07 eV, but with an ε₂ of 12 that is too damped to count as a plasmon. The lowest zero that is sharp, or has little loss, is the plasmon at 14.19 eV.", "Up to 8 eV, the mean ε₂ of the transitions between bands has a local peak of 22 at 2.8 eV. For light polarised across c, the ε₂ of the transitions between bands is already over 1 at 0.3 eV, the lowest energy that is looked at, so no onset is given. A clear window, in which it stays under 1 just above the plasmon, is looked for only where the plasmon lies under 5 eV.", "At 633 nm, by axis, ε is −1.3 + 12i across c and 8.7 + 34i along c. Depending on the polarisation, it reflects 48% across c and 59% along c, a contrast of 11 points.", "The absorption of a small sphere of it in water has no strong, clear peak between 0.5 and 5 eV, but rises to 75 μm² per μm³ by 5 eV. The sphere's plasmon needs ε₁ near −3.5 and a small ε₂.", "From 1.21 eV to 1.48 eV the crystal is hyperbolic: ε₁ is negative for one polarisation and positive for another, and in both larger in size than ε₂. The loss matters least at 1.36 eV, where ε is −21 + 17i across c and 24 + 11i along c. Its lower end is set by the negative ε₁, and just beyond it ε is −27 + 28i across c. Its upper end is set by the negative ε₁, and just beyond it ε is −14 + 14i across c."]}, "run_times": {"this_property": ["r²SCAN single point with independent-particle optics (10 atoms, 294 k-points, 147-point k-mesh for the optics, 133 bands, k·p interpolation between the k-points): 1.8 min on 4 vCPUs (AMD EPYC)."]}}